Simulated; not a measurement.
{"formula": "Li2PbPuBr8", "space_group": "P-1", "property": "magnetic ground state among collinear orders", "method": {"name": "r²SCAN+rVV10", "program": "dft", "known_error": "On compounds of Ce, Yb and the actinides in our tests, it told rightly whether a magnet has a net moment or is an antiferromagnet in 29 of 41, and gave moments to 30 of 43 that have no magnetic order."}, "notes": ["The moments are spins alone, and a site's is that within a sphere whose radius is about 0.4 of its atom's shortest bond.", "A label such as Br2 counts that element's sites, in the structure's order.", "The values with spin–orbit coupling rest on a further run, with no atom moved and the spins started along c. All the others leave it out. A small change in an actinide's spin doesn't show that the coupling matters little.", "A partly filled 5f shell has several states in r²SCAN, and a calculation can end in one that is up to 0.1 eV per atom above the lowest, with another gap and another ranking of the magnetic orders.", "The moments on plutonium are the spins alone, without the orbital moment, which opposes the spin and is usually as large or larger. The real moments on plutonium, and their order, may be quite different, or they may vanish. With five 5f electrons plutonium's real moment is about 1 μB at most, and with six it is zero, so a larger spin here doesn't mean a larger real moment.", "r²SCAN puts the filled 5f levels of plutonium too high and the empty ones too low, so the real gap may be much wider than r²SCAN's, as it was by 1.5 to 2 eV in our tests of three dioxides."], "caution": "Some of these results are doubtful; see the notes after them.", "structure": {"cell": {"a": 6.716, "b": 6.92, "c": 8.634, "alpha": 72.17, "beta": 89.82, "gamma": 78.62}, "sites": [["Li", "2i", 0.4585, 0.3532, 0.1768], ["Pb", "1a", 0, 0, 0], ["Pu", "1b", 0, 0, 0.5], ["Br", "2i", 0.0921, 0.2721, 0.2036], ["Br", "2i", 0.1246, 0.2383, 0.6689], ["Br", "2i", 0.3774, 0.7524, 0.5386], ["Br", "2i", 0.4174, 0.7384, 0.0685]], "relaxed_in": "r²SCAN+rVV10", "starting_structure": "a calculated one from the Alexandria database"}, "values": {"magnetic_order": "ferromagnetic", "kind_of_order_is_decided_in_this_method": false, "net_moment_μB_per_formula_unit": 4.0, "magnetisation_T": 0.12, "site_moments_μB": {"Pu": 4.04, "Br2": -0.05, "Br3": -0.05}, "with_spin_orbit": {"sizes_of_spin_moments_μB": {"Pu": 3.82}, "net_spin_moment_μB_per_formula_unit": 3.87}, "without_it_on_the_same_k_points": {"sizes_of_spin_moments_μB": {"Pu": 4.04}, "net_spin_moment_μB_per_formula_unit": 4.0}, "list_of_orders": [{"order": "spins opposed in none of the Pu–Pu pairs at 6.72 Å, all at 6.92 Å and none at 8.63 Å", "energy_meV_per_magnetic_atom": -1.7}, {"order": "spins opposed in all of the Pu–Pu pairs at 6.72 Å, all at 6.92 Å and none at 8.63 Å", "energy_meV_per_magnetic_atom": -1.0}, {"order": "spins opposed in all of the Pu–Pu pairs at 6.72 Å, none at 6.92 Å and none at 8.63 Å", "energy_meV_per_magnetic_atom": -0.8}, {"order": "spins opposed in none of the Pu–Pu pairs at 6.72 Å, all at 6.92 Å and all at 8.63 Å", "energy_meV_per_magnetic_atom": -0.4}, {"order": "parallel spins", "energy_meV_per_magnetic_atom": 0}]}, "ground_state": {"method": "r²SCAN+rVV10", "program": "dft", "energy_above_hull_meV_per_atom": 44}, "notes_on_the_results": {"notes": ["By their coarse meshes of k-points, the list's energies can be several meV off.", "The magnetic order is undecided, since the lowest states are too close to rank with confidence. One of them has opposed spins and no net moment, and the values are for another.", "This is the lowest state found from eight collinear starts. The list's distances and energies, per Pu, are from rougher runs with fewer k-points, on the structure relaxed from parallel spins. With the full k-points, and relaxed only where that promised a gain, the best other state lies 0.6 meV per Pu higher. The gap depends on the order: in r²SCAN+rVV10 and on the same k-points, another state, with opposed spins and no net moment, has a gap that is 0.11 eV wider. The list leaves out further states, from +0.1 up."]}}